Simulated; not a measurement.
{"formula": "Ni0.746Ir0.254", "space_group": "Fm-3m", "property": "random alloy", "of": {"alloy": "Ni1-xIrx", "x": 0.254}, "method": {"name": "r²SCAN on a special quasirandom cell of 63 atoms, at 0 K and without the entropy of mixing", "program": "The DFT code, and icet 4.0 for the arrangement", "known_error": "In our tests on eight alloys of two metals, the mixing energy missed the measured or fitted one by 17 meV per atom on average, and by 48 in Cu–Au."}, "notes": ["The cell's spins were started in the ferromagnetic order that was found for Ni. No other start was tried, so a lower state may exist, and a real alloy's spins may be disordered. The mixing energy is taken from each end member's own lowest state, which for Ir has no moments.", "In our tests on metals, r²SCAN made strong magnets' moments 14% too large on average, and gave moments to many that have no magnetic order, which can also shift a mixing energy.", "Spin–orbit coupling is left out, though it is strong on Ir, and can change or remove the moments, and with them the order and any gap.", "The distances are means over each shared site's 12 nearest atoms.", "The formation energy is relative to ferromagnetic fcc Ni and fcc Ir.", "Our list of phases has no other structure of this formula, so none was compared."], "values": {"mixing_energy_meV_per_atom": 21.3, "interaction_parameter_eV_per_shared_site": 0.113, "formation_energy_eV_per_atom": 0.021, "net_spin_moment_μB_per_atom": 0.67, "mean_sizes_of_spin_moments_in_atomic_spheres_μB": {"Ni": 0.8, "Ir": 0.46}, "density_g_per_cm3": 13.2, "volume_Å3_per_atom": 11.65, "volume_above_vegards_law_percent": 2.3, "mean_nearest_neighbour_distances_Å": {"Ni–Ni": 2.53, "Ni–Ir": 2.56, "Ir–Ir": 2.6}}, "structure": {"cell": {"a": 3.599}, "sites": [[{"Ni": 0.746, "Ir": 0.254}, "4a", 0, 0, 0]], "relaxed_in": "r²SCAN", "starting_structure": "one between the relaxed Ni and Ir, both begun in the structure of Ni, which is a measured one from the Crystallography Open Database"}, "ground_state": {"method": "r²SCAN", "program": "dft", "energy_above_hull_meV_per_atom": 32}, "notes_on_the_results": {"notes": ["Among measured and predicted phases the hull is of NiIr (I4_1/amd) and Ni in its lowest form, and lies 11 meV per atom below the end members in this structure, from which the mixing energy is taken.", "The mixing energy takes the end members on the cell's own k-points, and would be 21.5 meV per atom with them on their usual meshes. In our tests on small cells of metals, the k-points left errors of up to 4 meV per atom in the mixing energy.", "The structure is the supercell's average, in Ni's symmetry, and the atoms lie up to 0.09 Å from its sites. A learned potential took the relaxation's first steps, and DFT finished it."]}, "run_times": {"this_property": ["r²SCAN single point, 18 runs: from 1 s (1 atom, 9×9×9 k-mesh, spin-polarised) to 61 s (1 atom, 9,450 k-points, spin-polarised) on 4 vCPUs, summing to 2.8 min.", "r²SCAN single point (63 atoms, 150 k-points, spin-polarised): 2.7 h on 32 vCPUs (AMD EPYC).", "r²SCAN relaxation, 5 runs: from 4 s (1 atom, 18×18×18 k-mesh, 5 steps) to 24 s (2 atoms, 4,000 k-points, spin-polarised, 5 steps) on 4 vCPUs, summing to 64 s.", "r²SCAN relaxation, 2 runs (spin-polarised, 5 steps): 27 s (2 atoms, 10,976 k-points) and 3.7 h (63 atoms, 4×4×4 k-mesh) on 16 vCPUs.", "r²SCAN single point with band energies, 2 runs (1 atom): 2 s (14×14×14 k-mesh, bands at 413 k-points) and 10 s (27×27×27 k-mesh, bands at 572 k-points, spin-polarised) on 4 vCPUs.", "The learned potential PET-MAD, first guess at the structure, which DFT may not use (1 atom): 18 s on 4 vCPUs (Intel Xeon).", "The learned potential PET-OMat, relaxations of the shaken end members, with the choice of their supercell (63 atoms): 31 s on 4 vCPUs (Intel Xeon).", "icet and the learned potential PET-OMat, search for a special quasirandom structure, and its relaxation to start DFT from (63 atoms): 24 s on 4 vCPUs (Intel Xeon).", "Together these used 148 vCPU-hours.", "Its runs, timed or not, include those on its pure end members."]}}